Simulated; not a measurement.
{"formula": "VWTe4", "space_group": "Cm", "property": "magnetic moments under pressure", "method": {"name": "r²SCAN+rVV10, from cells of slightly less and more volume with the shape and atoms relaxed, at 0 K", "program": "dft", "known_error": "In our tests of r²SCAN on three strongly magnetic metals, the net moment's fall with pressure was within 12% of the measured one in two of them, but three times too small in YFe₂, and in 29 crystals whose d ln m/d ln V was 1 or more, another meta-GGA found no magnetic order in half, and typically differed by a factor of two in the rest."}, "notes": ["Its molecules, chains or layers are only weakly bound to one another, so the modulus, and any slope per GPa, is rough.", "The values leave out spin–orbit coupling.", "The remaining notes are on the crystal's structure and ground state.", "r²SCAN+rVV10 can give a metal moments that are too large, or that the real one lacks, and can choose the wrong order."], "values": {"log_moment_slope_with_log_volume": 4.99, "hydrostatic_bulk_modulus_GPa": 38.6}, "structure": {"cell": {"a": 14.318, "b": 3.497, "c": 6.379, "beta": 110.14}, "sites": [["V", "2a", 0, 0, 0], ["W", "2a", 0.4865, 0, 0.6307], ["Te", "2a", 0.0955, 0, 0.4656], ["Te", "2a", 0.393, 0, 0.1618], ["Te", "2a", 0.6425, 0, 1.0121], ["Te", "2a", 0.8423, 0, 0.6241]], "relaxed_in": "r²SCAN+rVV10", "starting_structure": "a calculated one from the Alexandria database"}, "ground_state": {"method": "r²SCAN+rVV10", "program": "dft", "energy_above_hull_meV_per_atom": 96, "magnetic_order": "antiferromagnetic"}, "notes_on_the_results": {"notes": ["With 2% less and more volume (steps of 0.02 in ln V), and the shape and atoms relaxed, in the same magnetic order, the pressure changes by +0.86 and −0.69 GPa, which is a bulk modulus of 38.6 GPa. Each 1% of volume changes a by 0.50%, b by 0.13% and c by 0.15%, and the angles too.", "The integral of the spin density's size, which is 0.17 μB per atom, changes by −9.09% when squeezed and by +10.89% when stretched, so d ln m/d ln V is 4.99."]}, "run_times": {"this_property": ["r²SCAN+rVV10 relaxation in a fixed cell, 9 runs (12 atoms, 400 k-points, spin-polarised): from 48 s (3 steps) to 1.8 min (6 steps) on 16 vCPUs, summing to 12 min."]}}